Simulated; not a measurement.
{"material": "Li(110) on Al-ended Ti₂AlC(0001) (211 MAX structure)", "family": "metal films on conducting carbides and nitrides", "design": {"metal": "Li(110)", "substrate": "Ti2AlC(0001):Al"}, "interface": "Li(110) on Al-ended Ti₂AlC(0001) (211 MAX structure)", "metal_structure": "bcc", "model": "A clean film on a clean face, at 0 K. It is strained to a common cell with at least six of its atoms to a layer, and never to a smaller one or a multiple of that, even where the two lattices match, so it usually meets the face at many different sites. The work of adhesion is the work to part them, or twice the metal's surface energy if that is less. The contact angle follows from it by the Young–Dupré equation.", "method": "r²SCAN+rVV10 with PAW at 450 eV, in the DFT code. The learned potential PET-MAD searched for the face's reconstruction and the film's placing, and DFT relaxed the lowest that it found, with the ceramic's lower half held and the film's outer layers rigid. There is no dipole correction. Each material's crystal and surface energy, and an insulator's band edges, were calculated once beforehand, and aren't among this design's timed runs.", "check_against_measurements": {"summary": "The work of adhesion was compared with published wetting, mostly read at second hand (Samsonov 1980, Xiao 1996, Nicholas 1998, Frage 2002, and others). Nearly all is of liquid drops, whose works were divided by 0.78, the median ratio of the liquids' measured tensions to the calculated surface energies. Only six pairs on these crystals were scored, too few for a verdict. Changes between Ag, Cu, Co and Ni on TiN were 0.89 J/m² off, against 1.68 for predicting none. The one change of substrate was 2.7 J/m² off, against a single doubtful angle for Co on ZrN, so the least change is supported only for a change of metal. On TiN and TiC, Ag, Cu, Co and Sn came out 0.5 to 1.2 J/m² too high. Pairs that reacted in the laboratory or were disputed were left out, though some are allowed here, such as Co on TiC. The angle was not scored, and the height is unchecked. Those six are all on the rock salt structure. Two that were found later, Cu on Mo₂C and Ag on Ti₂SnC, were missed by 0.1 and 0.2 J/m². The second was calculated to wet fully, so its value is just twice silver's surface energy. The other structures are unchecked, as are films of Sb, Bi and compounds.", "properties": {"work of adhesion": {"bar": "missed, with an error in a change of 1.30 J/m² where at most 0.45 was allowed, on 4 independent changes where 8 were needed", "least_change_taken_as_resolved": "1.5 J/m²"}}}, "warnings": ["This face's ending names its highest atoms, or an ionic crystal's highest cation, which needn't make up its whole outer plane."], "caution": "Some of these results are doubtful; see the notes after them.", "work_of_adhesion_J_per_m2": 1.1, "work_to_part_J_per_m2": 1.68, "work_to_part_before_sides_relax_J_per_m2": 1.91, "work_to_part_by_PET_MAD_J_per_m2": 1.63, "given_back_as_sides_relax_J_per_m2": {"film": 0.21, "ceramic": 0.02}, "contact_angle_degrees": 0, "metal_surface_energy_J_per_m2": 0.55, "ceramic_surface_energy_mean_of_both_faces_J_per_m2": 2.33, "first_layer_above_highest_ceramic_atom_angstrom": 2.15, "first_layer_to_nearest_ceramic_atom": {"Li–Al": {"least_angstrom": 2.74, "mean_angstrom": 2.79, "film_atoms": 11, "film_atoms_near_the_least": 11, "near_means_within_angstrom": 0.35}, "Li–Ti": {"least_angstrom": 4.42, "mean_angstrom": 4.47, "film_atoms": 11, "film_atoms_near_the_least": 11, "near_means_within_angstrom": 0.35}, "Li–C": {"least_angstrom": 5.8, "mean_angstrom": 5.87, "film_atoms": 11, "film_atoms_near_the_least": 11, "near_means_within_angstrom": 0.35}}, "in_the_top_angstrom_of_a_cell_of_the_bare_face": "1 Al", "area_angstrom2": 96.6, "film_principal_strains": [0.0477, -0.0175], "angle_as_laid_between_film_shortest_in_plane_bond_and_face_shortest_repeat_degrees": 13.9, "k_mesh": [3, 3, 1], "crystals": ["Ti₂AlC is indexed in P63/mmc, with a = 3.049 Å, c = 13.687 Å, as DFT relaxed it. It started from the Materials Project's entry mp-12990, which PET-MAD relaxed first."], "structure_relaxed_by_PET_MAD": {"cell_angstrom": [[-4.574, 7.923, 0.0], [-9.148, -5.282, 0.0], [0.0, 0.0, 32.192]], "elements": ["Al", "Al", "Al", "Al", "Al", "Al", "Al", "Al", "Al", "Al", "Al", "Al", "Ti", "Ti", "Ti", "Ti", "Ti", "Ti", "Ti", "Ti", "Ti", "Ti", "Ti", "Ti", "C", "C", "C", "C", "C", "C", "C", "C", "C", "C", "C", "C", "Ti", "Ti", "Ti", "Ti", "Ti", "Ti", "Ti", "Ti", "Ti", "Ti", "Ti", "Ti", "Al", "Al", "Al", "Al", "Al", "Al", "Al", "Al", "Al", "Al", "Al", "Al", "Ti", "Ti", "Ti", "Ti", "Ti", "Ti", "Ti", "Ti", "Ti", "Ti", "Ti", "Ti", "C", "C", "C", "C", "C", "C", "C", "C", "C", "C", "C", "C", "Ti", "Ti", "Ti", "Ti", "Ti", "Ti", "Ti", "Ti", "Ti", "Ti", "Ti", "Ti", "Li", "Li", "Li", "Li", "Li", "Li", "Li", "Li", "Li", "Li", "Li", "Li", "Li", "Li", "Li", "Li", "Li", "Li", "Li", "Li", "Li", "Li", "Li", "Li", "Li", "Li", "Li", "Li", "Li", "Li", "Li", "Li", "Li", "Li", "Li", "Li", "Li", "Li", "Li", "Li", "Li", "Li", "Li", "Li"], "positions_angstrom": [[-9.223, 3.563, 16.928], [-6.125, 3.549, 16.93], [-4.56, 6.133, 16.912], [-10.652, 0.831, 16.926], [-7.652, 0.938, 16.925], [-4.609, 0.885, 16.926], [-3.052, 3.482, 16.924], [-9.101, -1.822, 16.902], [-6.132, -1.736, 16.925], [-3.065, -1.722, 16.928], [-1.483, 0.88, 16.907], [-7.652, -4.452, 16.891], [-7.636, 4.403, 14.646], [-4.577, 4.394, 14.643], [-12.201, 1.749, 14.632], [-9.162, 1.763, 14.641], [-6.108, 1.763, 14.641], [-3.053, 1.751, 14.639], [-10.674, -0.894, 14.639], [-7.632, -0.878, 14.636], [-4.585, -0.88, 14.643], [-1.526, -0.884, 14.639], [-9.151, -3.53, 14.632], [-6.115, -3.52, 14.634], [-6.105, 5.277, 13.486], [-3.052, 5.272, 13.481], [-10.68, 2.639, 13.478], [-7.632, 2.642, 13.486], [-4.579, 2.635, 13.484], [-1.529, 2.633, 13.478], [-9.155, -0.003, 13.481], [-6.106, 0.0, 13.482], [-3.054, -0.005, 13.482], [-0.003, -0.008, 13.475], [-7.63, -2.642, 13.474], [-4.583, -2.642, 13.484], [-9.154, 3.52, 12.334], [-6.105, 3.518, 12.336], [-4.579, 6.153, 12.332], [-10.677, 0.875, 12.332], [-7.631, 0.88, 12.334], [-4.58, 0.876, 12.334], [-3.055, 3.514, 12.333], [-9.154, -1.764, 12.329], [-6.104, -1.761, 12.332], [-3.056, -1.765, 12.336], [-1.53, 0.874, 12.33], [-7.629, -4.406, 12.327], [-7.624, 4.401, 10.059], [-4.574, 4.401, 10.059], [-12.198, 1.761, 10.059], [-9.148, 1.761, 10.059], [-6.099, 1.761, 10.059], [-3.049, 1.761, 10.059], [-10.673, -0.88, 10.059], [-7.624, -0.88, 10.059], [-4.574, -0.88, 10.059], [-1.525, -0.88, 10.059], [-9.148, -3.521, 10.059], [-6.099, -3.521, 10.059], [-9.149, 3.52, 7.792], [-6.1, 3.52, 7.792], [-4.575, 6.161, 7.792], [-10.674, 0.88, 7.792], [-7.624, 0.88, 7.792], [-4.575, 0.88, 7.792], [-3.05, 3.52, 7.792], [-9.149, -1.761, 7.792], [-6.1, -1.761, 7.792], [-7.624, 6.161, 7.792], [-1.525, 0.88, 7.792], [-12.198, 3.52, 7.792], [-6.099, 5.281, 6.618], [-3.05, 5.281, 6.618], [-10.674, 2.641, 6.618], [-7.624, 2.641, 6.618], [-4.575, 2.641, 6.618], [-1.525, 2.641, 6.618], [-9.149, -0.0, 6.618], [-6.099, -0.0, 6.618], [-3.05, -0.0, 6.618], [-0.001, -0.0, 6.618], [-7.624, -2.641, 6.618], [-4.575, -2.641, 6.618], [-7.624, 4.401, 5.5], [-4.575, 4.401, 5.5], [-12.198, 1.761, 5.5], [-9.149, 1.761, 5.5], [-6.099, 1.761, 5.5], [-3.05, 1.761, 5.5], [-10.674, -0.88, 5.5], [-7.624, -0.88, 5.5], [-4.575, -0.88, 5.5], [-1.525, -0.88, 5.5], [-9.149, -3.521, 5.5], [-6.099, -3.521, 5.5], [-15.166, 1.653, 19.159], [-16.741, 4.245, 19.166], [-10.966, 4.52, 19.2], [-15.228, 6.88, 19.148], [-18.244, 6.952, 19.188], [-16.834, -0.871, 19.177], [-9.192, 7.008, 19.198], [-12.264, 7.198, 19.19], [-12.207, 1.681, 19.167], [-10.687, 9.734, 19.204], [-9.269, 1.849, 19.18], [-13.436, 0.738, 21.785], [-16.34, 1.999, 21.78], [-11.186, 2.839, 21.803], [-14.082, 4.128, 21.112], [-17.153, 5.37, 21.787], [-6.334, 3.867, 21.762], [-9.245, 5.084, 21.736], [-12.09, 6.258, 21.873], [-15.045, 7.583, 21.827], [-10.028, 8.413, 21.771], [-12.843, 9.563, 21.802], [-14.174, 2.296, 24.235], [-17.085, 3.496, 24.235], [-12.095, 4.457, 24.235], [-15.006, 5.657, 24.235], [-17.916, 6.857, 24.235], [-16.253, 0.135, 24.235], [-10.016, 6.617, 24.235], [-12.926, 7.818, 24.235], [-11.263, 1.095, 24.235], [-10.847, 9.978, 24.235], [-9.184, 3.256, 24.235], [-13.758, 0.615, 26.692], [-16.669, 1.816, 26.692], [-11.679, 2.776, 26.692], [-14.59, 3.976, 26.692], [-17.5, 5.177, 26.692], [-6.689, 3.736, 26.692], [-9.6, 4.937, 26.692], [-12.511, 6.137, 26.692], [-15.421, 7.338, 26.692], [-10.431, 8.298, 26.692], [-13.342, 9.498, 26.692]]}, "structure_relaxed_by_DFT": {"cell_angstrom": [[-4.574, 7.923, 0.0], [-9.148, -5.282, 0.0], [0.0, 0.0, 32.192]], "elements": ["Al", "Al", "Al", "Al", "Al", "Al", "Al", "Al", "Al", "Al", "Al", "Al", "Ti", "Ti", "Ti", "Ti", "Ti", "Ti", "Ti", "Ti", "Ti", "Ti", "Ti", "Ti", "C", "C", "C", "C", "C", "C", "C", "C", "C", "C", "C", "C", "Ti", "Ti", "Ti", "Ti", "Ti", "Ti", "Ti", "Ti", "Ti", "Ti", "Ti", "Ti", "Al", "Al", "Al", "Al", "Al", "Al", "Al", "Al", "Al", "Al", "Al", "Al", "Ti", "Ti", "Ti", "Ti", "Ti", "Ti", "Ti", "Ti", "Ti", "Ti", "Ti", "Ti", "C", "C", "C", "C", "C", "C", "C", "C", "C", "C", "C", "C", "Ti", "Ti", "Ti", "Ti", "Ti", "Ti", "Ti", "Ti", "Ti", "Ti", "Ti", "Ti", "Li", "Li", "Li", "Li", "Li", "Li", "Li", "Li", "Li", "Li", "Li", "Li", "Li", "Li", "Li", "Li", "Li", "Li", "Li", "Li", "Li", "Li", "Li", "Li", "Li", "Li", "Li", "Li", "Li", "Li", "Li", "Li", "Li", "Li", "Li", "Li", "Li", "Li", "Li", "Li", "Li", "Li", "Li", "Li"], "positions_angstrom": [[-9.208, 3.533, 16.916], [-6.086, 3.554, 16.93], [-4.534, 6.11, 16.914], [-10.668, 0.856, 16.902], [-7.659, 0.961, 16.922], [-4.644, 0.846, 16.92], [-3.077, 3.46, 16.916], [-9.117, -1.832, 16.946], [-6.103, -1.738, 16.915], [-3.099, -1.761, 16.914], [-1.502, 0.851, 16.96], [-7.641, -4.426, 16.925], [-7.633, 4.394, 14.641], [-4.575, 4.392, 14.634], [-12.202, 1.752, 14.635], [-9.163, 1.762, 14.633], [-6.108, 1.762, 14.638], [-3.059, 1.744, 14.648], [-10.682, -0.892, 14.647], [-7.634, -0.874, 14.647], [-4.586, -0.886, 14.634], [-1.529, -0.896, 14.648], [-9.155, -3.533, 14.646], [-6.111, -3.52, 14.64], [-6.105, 5.274, 13.495], [-3.052, 5.273, 13.49], [-10.683, 2.64, 13.487], [-7.633, 2.639, 13.49], [-4.578, 2.632, 13.493], [-1.534, 2.631, 13.502], [-9.158, -0.003, 13.495], [-6.109, -0.001, 13.492], [-3.055, -0.011, 13.496], [-0.008, -0.01, 13.498], [-7.634, -2.639, 13.499], [-4.584, -2.645, 13.49], [-9.155, 3.52, 12.344], [-6.104, 3.517, 12.346], [-4.58, 6.156, 12.346], [-10.68, 0.875, 12.344], [-7.632, 0.878, 12.346], [-4.579, 0.876, 12.347], [-3.052, 3.512, 12.348], [-9.156, -1.765, 12.352], [-6.109, -1.762, 12.347], [-3.054, -1.766, 12.347], [-1.53, 0.873, 12.352], [-7.633, -4.403, 12.349], [-7.624, 4.401, 10.059], [-4.574, 4.401, 10.059], [-12.198, 1.761, 10.059], [-9.148, 1.761, 10.059], [-6.099, 1.761, 10.059], [-3.049, 1.761, 10.059], [-10.673, -0.88, 10.059], [-7.624, -0.88, 10.059], [-4.574, -0.88, 10.059], [-1.525, -0.88, 10.059], [-9.148, -3.521, 10.059], [-6.099, -3.521, 10.059], [-9.149, 3.52, 7.792], [-6.1, 3.52, 7.792], [-4.575, 6.161, 7.792], [-10.674, 0.88, 7.792], [-7.624, 0.88, 7.792], [-4.575, 0.88, 7.792], [-3.05, 3.52, 7.792], [-9.149, -1.761, 7.792], [-6.1, -1.761, 7.792], [-7.624, 6.161, 7.792], [-1.525, 0.88, 7.792], [-12.198, 3.52, 7.792], [-6.099, 5.281, 6.618], [-3.05, 5.281, 6.618], [-10.674, 2.641, 6.618], [-7.624, 2.641, 6.618], [-4.575, 2.641, 6.618], [-1.525, 2.641, 6.618], [-9.149, -0.0, 6.618], [-6.099, -0.0, 6.618], [-3.05, -0.0, 6.618], [-0.001, -0.0, 6.618], [-7.624, -2.641, 6.618], [-4.575, -2.641, 6.618], [-7.624, 4.401, 5.5], [-4.575, 4.401, 5.5], [-12.198, 1.761, 5.5], [-9.149, 1.761, 5.5], [-6.099, 1.761, 5.5], [-3.05, 1.761, 5.5], [-10.674, -0.88, 5.5], [-7.624, -0.88, 5.5], [-4.575, -0.88, 5.5], [-1.525, -0.88, 5.5], [-9.149, -3.521, 5.5], [-6.099, -3.521, 5.5], [-15.25, 1.578, 19.069], [-16.884, 4.301, 19.082], [-10.722, 4.454, 19.133], [-15.303, 7.0, 19.068], [-18.262, 7.005, 19.142], [-16.815, -0.918, 19.11], [-9.144, 7.026, 19.15], [-12.199, 7.169, 19.124], [-12.183, 1.705, 19.106], [-10.706, 9.747, 19.13], [-9.265, 1.786, 19.118], [-13.326, 0.771, 21.644], [-16.15, 2.146, 21.655], [-11.234, 2.941, 21.684], [-13.846, 4.301, 19.489], [-16.985, 5.398, 21.662], [-6.216, 3.921, 21.653], [-9.141, 5.128, 21.661], [-12.199, 6.169, 21.738], [-14.984, 7.674, 21.693], [-10.002, 8.408, 21.659], [-12.82, 9.674, 21.697], [-14.129, 2.324, 24.177], [-17.04, 3.524, 24.177], [-12.05, 4.485, 24.177], [-14.961, 5.685, 24.177], [-17.872, 6.885, 24.177], [-16.208, 0.163, 24.177], [-9.971, 6.645, 24.177], [-12.882, 7.846, 24.177], [-11.218, 1.123, 24.177], [-10.802, 10.006, 24.177], [-9.139, 3.284, 24.177], [-13.713, 0.643, 26.633], [-16.624, 1.844, 26.633], [-11.634, 2.804, 26.633], [-14.545, 4.004, 26.633], [-17.456, 5.205, 26.633], [-6.644, 3.764, 26.633], [-9.555, 4.965, 26.633], [-12.466, 6.165, 26.633], [-15.376, 7.366, 26.633], [-10.386, 8.326, 26.633], [-13.297, 9.526, 26.633]]}, "work_of_adhesion_is_capped": "The calculated work to part is larger than the metal's own work of cohesion, so the work of adhesion is the latter. The work to part is the interface's, and a margin of under about 0.1 J/m² doesn't settle which would break first.", "notes_on_the_results": {"warnings": ["The first layer's atoms have moved sideways against one another by 1.1 Å in rms, so that layer has turned or rearranged under the rest of the film, and the results are for that structure. In PET-MAD this placing takes 1.63 J/m² to part, against a median of 1.62 for all 16."]}, "run_times": ["search of a film's placings with PET-MAD (140 atoms): 116 s on 16 vCPUs (AMD EPYC).", "r²SCAN+rVV10 relaxation of a slab, 6 runs (44 to 140 atoms): 29 to 1,183 s each on 16 vCPUs (AMD EPYC, Intel Xeon)."]}